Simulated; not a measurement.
{"material": "amorphous Ti₀.₇Ca₀.₃O₁.₇ on Si₃Ge", "family": "amorphous insulators on silicon, germanium and other cubic channels", "design": {"channel": "Si3Ge", "host": "Ti", "guest": "Ca", "share": 0.3, "nitrogen": 0}, "what": "one cell of amorphous Ti₀.₇Ca₀.₃O₁.₇", "formula": "Ca12Ti28O68", "method": "Quenched from the melt with the learned potential PET-MAD, which also gave the vibrations, and relaxed with its cell in r²SCAN (our DFT code). The gap with vibrations is from one snapshot, so its difference from the gap at rest is noisy. A gap is at Γ. It passes over one filled level for every 20 anions, and up to as many empty ones that are spread over fewer than ten atoms. The number of empty levels that are passed over is 2 in r²SCAN, 1 in HSE06, and in dielectric-dependent PBE0 1 at rest and 0 in the snapshot. So those four gaps may not all end on the same level. With no empty level passed over in each, and the same filled ones, the gaps would be 3.43, 4.65, 5.29 and 5.00 eV. Our DFT code is version 0.2.0, and VASP is version 6.6.1, in our patched build r10. PET-MAD gives forces in two ways, as the gradient of its energy and by a quicker direct prediction, which needn't agree with it. This cell was quenched with the gradient, and the glasses in the method's own check against measurements with the direct forces. The optical permittivity is from r²SCAN in VASP.", "check_against_measurements": {"summary": "This method failed its check, against internal photoemission from one group on 12 channels and photoemission from seven groups on silicon. Between channels, a change in the insulator's conduction edge over the channel's valence edge was 0.68 eV off (root mean square), where 0.5 was allowed and predicting no change gives 0.70. A change of insulator was 0.69 eV off for electrons, against 0.64, and 0.87 for holes, against 0.92. Without silica, both were about twice as far off as predicting no change. Against internal photoemission, the conduction edges of insulators other than silica lay 0.5 eV too low on silicon, on average, and 0.5 eV too high on germanium. Barriers for holes were 0.7 eV too high on average, and Al₂O₃'s and HfO₂'s on silicon 0.9 to 2.3 eV too high. Nine of the alloy channels weren't compared, SiGe among them. The channel's gap, which the barrier for electrons subtracts, is unchecked, as are the density, the permittivity and the bonds.", "properties": {}}, "caveats": ["By our own rule, a cell is partly crystallised if its cations' strongest Bragg peak is over half a perfect crystal's. Glassy ones have 0.15 to 0.4 of it, and some lie between.", "The hybrid's gaps of these glasses can miss those of real films by about 2 eV either way. Silica's is 9.9 eV against a measured 8.9 (Afanas'ev and Stesmans, 2000)."], "quench_ps": 14.7, "partly_crystallised": false, "density_g_cm3": 3.28, "optical_permittivity_zz": 4.234, "gap_ev": {"r2scan": 3.603, "hse06": 4.746, "dielectric_dependent_pbe0": 5.378, "dielectric_dependent_pbe0_with_vibrations": 4.998}, "cations": {"Ca": {"anions_around": 6.167, "median_bond_angstrom": 2.384}, "Ti": {"anions_around": 5.25, "median_bond_angstrom": 1.913}}, "largest_force_left_ev_angstrom": 0.045, "structure_from_learned_potential": {"lattice_angstrom": [[11.375, 0.0, 0.0], [0.0, 11.375, 0.0], [0.0, 0.0, 11.375]], "sites_fractional": [["Ti", 0.5788, 0.6682, 0.564], ["Ca", 0.2614, 0.2589, 0.4658], ["Ti", 0.2667, 0.4097, 0.2367], ["O", 0.4777, 0.0696, 0.0413], ["Ca", 0.9184, 0.7344, 0.9779], ["O", 0.5147, 0.3271, 0.7546], ["Ca", 0.3139, 0.3344, 0.7773], ["Ti", 0.4989, 0.9362, 0.7379], ["O", 0.0745, 0.7709, 0.742], ["O", 0.8071, 0.16, 0.9589], ["O", 0.8856, 0.927, 0.0151], ["Ti", 0.8345, 0.5405, 0.6233], ["O", 0.5853, 0.5895, 0.7332], ["O", 0.9715, 0.4642, 0.7261], ["O", 0.301, 0.1771, 0.6575], ["O", 0.2645, 0.7471, 0.8783], ["Ti", 0.0325, 0.3722, 0.5675], ["O", 0.0721, 0.8021, 0.1164], ["Ca", 0.0504, 0.1789, 0.2504], ["Ti", 0.6995, 0.2185, 0.3153], ["Ca", 0.4362, 0.7208, 0.2763], ["Ti", 0.9991, 0.0898, 0.6871], ["O", 0.8463, 0.1537, 0.2998], ["O", 0.2915, 0.9035, 0.0541], ["Ti", 0.6415, 0.6677, 0.0771], ["O", 0.6075, 0.2573, 0.0028], ["O", 0.1382, 0.3874, 0.8679], ["Ca", 0.9924, 0.4687, 0.3207], ["Ti", 0.138, 0.9457, 0.083], ["O", 0.7676, 0.8981, 0.4887], ["O", 0.1663, 0.0081, 0.2397], ["O", 0.7184, 0.7287, 0.9246], ["O", 0.5134, 0.6459, 0.9635], ["O", 0.2846, 0.0688, 0.4481], ["O", 0.581, 0.1436, 0.2459], ["Ti", 0.4824, 0.4149, 0.3988], ["O", 0.7601, 0.3289, 0.172], ["Ti", 0.1046, 0.425, 0.0346], ["O", 0.5833, 0.8067, 0.6822], ["Ti", 0.9451, 0.0598, 0.9412], ["Ti", 0.7966, 0.9146, 0.1565], ["O", 0.9645, 0.2545, 0.657], ["O", 0.9915, 0.7428, 0.4437], ["O", 0.0596, 0.3028, 0.428], ["O", 0.5853, 0.0622, 0.8023], ["Ti", 0.3773, 0.7787, 0.9904], ["Ti", 0.2933, 0.0328, 0.6091], ["O", 0.6013, 0.6162, 0.2331], ["O", 0.2066, 0.875, 0.4901], ["O", 0.3308, 0.524, 0.7203], ["O", 0.0422, 0.0904, 0.0682], ["Ti", 0.7054, 0.4832, 0.2297], ["O", 0.782, 0.7559, 0.1406], ["O", 0.1383, 0.0051, 0.6835], ["O", 0.2045, 0.6373, 0.5496], ["O", 0.2314, 0.7761, 0.2953], ["O", 0.9522, 0.0427, 0.5317], ["O", 0.7222, 0.6278, 0.5161], ["O", 0.5244, 0.761, 0.4533], ["O", 0.3213, 0.6677, 0.1053], ["O", 0.4217, 0.9398, 0.2916], ["Ti", 0.3055, 0.5195, 0.5673], ["O", 0.4712, 0.0189, 0.5972], ["O", 0.9418, 0.3627, 0.9757], ["Ti", 0.1449, 0.7392, 0.4367], ["Ti", 0.1718, 0.6741, 0.1526], ["Ti", 0.6283, 0.4322, 0.7643], ["O", 0.4749, 0.5397, 0.5159], ["O", 0.6455, 0.3809, 0.3567], ["O", 0.1896, 0.3949, 0.6074], ["O", 0.2644, 0.4121, 0.0686], ["O", 0.8893, 0.9314, 0.2864], ["O", 0.0812, 0.5861, 0.0287], ["Ca", 0.7983, 0.7398, 0.3577], ["Ti", 0.9917, 0.3342, 0.8235], ["Ti", 0.2666, 0.9455, 0.3438], ["Ti", 0.8377, 0.0249, 0.4226], ["O", 0.9445, 0.4967, 0.509], ["O", 0.8283, 0.553, 0.2817], ["O", 0.7228, 0.4147, 0.6395], ["O", 0.4906, 0.8486, 0.8811], ["O", 0.2647, 0.2572, 0.2588], ["O", 0.03, 0.1705, 0.8397], ["O", 0.8489, 0.6648, 0.7093], ["O", 0.0999, 0.943, 0.9175], ["O", 0.3332, 0.9203, 0.7336], ["Ti", 0.1777, 0.8709, 0.7976], ["Ca", 0.447, 0.2434, 0.1373], ["Ca", 0.5737, 0.1954, 0.6172], ["Ti", 0.5383, 0.9654, 0.165], ["O", 0.71, 0.525, 0.0653], ["O", 0.9077, 0.9955, 0.7721], ["O", 0.7405, 0.3965, 0.8718], ["O", 0.4374, 0.4178, 0.2367], ["O", 0.4641, 0.2844, 0.4745], ["O", 0.6974, 0.1279, 0.4596], ["Ca", 0.9144, 0.8329, 0.6242], ["Ca", 0.149, 0.5895, 0.7818], ["O", 0.1584, 0.5634, 0.2666], ["O", 0.0722, 0.3648, 0.1767], ["Ca", 0.574, 0.9538, 0.4407], ["Ti", 0.7692, 0.3148, 0.0071], ["Ti", 0.6154, 0.1024, 0.9596], ["Ti", 0.5914, 0.7173, 0.8377], ["O", 0.5156, 0.8127, 0.1127], ["O", 0.6777, 0.9942, 0.0629], ["O", 0.6608, 0.9185, 0.2644], ["O", 0.3056, 0.4456, 0.4073]]}, "structure_after_r2scan": {"lattice_angstrom": [[10.987, -0.145, -0.203], [-0.145, 11.815, -0.204], [-0.203, -0.204, 11.356]], "sites_fractional": [["Ti", 0.5979, 0.6691, 0.5716], ["Ca", 0.2807, 0.251, 0.4561], ["Ti", 0.2595, 0.4014, 0.2387], ["O", 0.4696, 0.0661, 0.0426], ["Ca", 0.8993, 0.7019, 0.9923], ["O", 0.5235, 0.3373, 0.7364], ["Ca", 0.3242, 0.3392, 0.7674], ["Ti", 0.4939, 0.9331, 0.7449], ["O", 0.1081, 0.7838, 0.6741], ["O", 0.8019, 0.1476, 0.9547], ["O", 0.888, 0.9251, 0.021], ["Ti", 0.8733, 0.54, 0.6395], ["O", 0.5964, 0.5942, 0.7373], ["O", 0.0032, 0.4536, 0.7181], ["O", 0.3291, 0.1771, 0.6446], ["O", 0.2524, 0.7513, 0.8684], ["Ti", 0.0469, 0.3658, 0.5556], ["O", 0.057, 0.7843, 0.117], ["Ca", 0.0573, 0.1594, 0.246], ["Ti", 0.657, 0.2188, 0.3528], ["Ca", 0.4283, 0.7236, 0.2807], ["Ti", 0.9916, 0.0888, 0.677], ["O", 0.8074, 0.1837, 0.3165], ["O", 0.2746, 0.9043, 0.0445], ["Ti", 0.6314, 0.6899, 0.0853], ["O", 0.6064, 0.2481, 0.0088], ["O", 0.1577, 0.3667, 0.873], ["Ca", 0.9668, 0.4346, 0.3049], ["Ti", 0.1113, 0.9305, 0.0757], ["O", 0.7772, 0.9059, 0.4863], ["O", 0.1564, 0.9826, 0.2326], ["O", 0.7069, 0.7497, 0.9277], ["O", 0.4994, 0.6541, 0.9681], ["O", 0.2528, 0.0672, 0.4428], ["O", 0.55, 0.1422, 0.2513], ["Ti", 0.4968, 0.4194, 0.3893], ["O", 0.7937, 0.3706, 0.1434], ["Ti", 0.105, 0.4176, 0.0322], ["O", 0.5738, 0.8013, 0.6829], ["Ti", 0.9358, 0.0484, 0.9266], ["Ti", 0.7993, 0.9278, 0.1595], ["O", 0.9842, 0.2517, 0.6489], ["O", 0.9876, 0.7608, 0.4631], ["O", 0.065, 0.2972, 0.4149], ["O", 0.579, 0.0605, 0.8049], ["Ti", 0.3647, 0.7867, 0.9982], ["Ti", 0.2885, 0.0327, 0.6026], ["O", 0.5864, 0.6143, 0.2203], ["O", 0.2494, 0.8772, 0.5102], ["O", 0.3366, 0.5277, 0.7203], ["O", 0.0497, 0.079, 0.0542], ["Ti", 0.7106, 0.5, 0.2089], ["O", 0.7723, 0.7761, 0.1637], ["O", 0.1331, 0.014, 0.6755], ["O", 0.2056, 0.6185, 0.5422], ["O", 0.2096, 0.7638, 0.3239], ["O", 0.948, 0.0708, 0.5166], ["O", 0.7589, 0.6515, 0.556], ["O", 0.565, 0.7438, 0.4413], ["O", 0.3036, 0.682, 0.1122], ["O", 0.4146, 0.9294, 0.3028], ["Ti", 0.3177, 0.5146, 0.5658], ["O", 0.4632, 0.9993, 0.5968], ["O", 0.94, 0.3542, 0.9483], ["Ti", 0.1443, 0.7526, 0.4868], ["Ti", 0.1546, 0.664, 0.1681], ["Ti", 0.6373, 0.4435, 0.7621], ["O", 0.4925, 0.5404, 0.5165], ["O", 0.6553, 0.3894, 0.3326], ["O", 0.2117, 0.3825, 0.5975], ["O", 0.2695, 0.4079, 0.0733], ["O", 0.9037, 0.9822, 0.2772], ["O", 0.0702, 0.5713, 0.0352], ["Ca", 0.7944, 0.7417, 0.37], ["Ti", 0.0119, 0.3205, 0.8109], ["Ti", 0.2576, 0.9335, 0.3487], ["Ti", 0.8234, 0.0371, 0.416], ["O", 0.956, 0.4878, 0.5046], ["O", 0.8275, 0.5665, 0.2906], ["O", 0.7546, 0.4288, 0.6557], ["O", 0.4789, 0.8484, 0.8825], ["O", 0.2608, 0.2502, 0.2535], ["O", 0.0217, 0.161, 0.8358], ["O", 0.9148, 0.6517, 0.7469], ["O", 0.0761, 0.9202, 0.8992], ["O", 0.327, 0.9475, 0.7528], ["Ti", 0.1797, 0.8726, 0.7885], ["Ca", 0.4277, 0.242, 0.1248], ["Ca", 0.5485, 0.1797, 0.6264], ["Ti", 0.5341, 0.9819, 0.176], ["O", 0.7357, 0.5753, 0.0644], ["O", 0.8917, 0.9944, 0.7561], ["O", 0.7149, 0.4126, 0.8977], ["O", 0.4384, 0.4109, 0.2332], ["O", 0.4992, 0.2837, 0.4551], ["O", 0.6741, 0.1169, 0.4776], ["Ca", 0.894, 0.8199, 0.6388], ["Ca", 0.1445, 0.6067, 0.7636], ["O", 0.1529, 0.5381, 0.2591], ["O", 0.0671, 0.3449, 0.1619], ["Ca", 0.5746, 0.9343, 0.4536], ["Ti", 0.7733, 0.3094, 0.9985], ["Ti", 0.6124, 0.0992, 0.9656], ["Ti", 0.575, 0.7182, 0.8434], ["O", 0.5075, 0.8232, 0.1206], ["O", 0.6732, 0.9968, 0.0708], ["O", 0.6658, 0.9499, 0.2771], ["O", 0.3185, 0.4352, 0.4071]]}, "run_times": ["r²SCAN and HSE06 on the channel's crystal in our DFT code (8 atoms): 120 s on 16 vCPUs (Intel Xeon).", "melt and quench of the insulator on the channel with PET-MAD, 10 runs (223 atoms): 451 to 1,627 s each on 16 vCPUs (AMD EPYC, Intel Xeon).", "r²SCAN relaxation of the stack in our DFT code, 10 runs (223 atoms): 188 to 380 s each on 16 vCPUs (AMD EPYC, Intel Xeon).", "melt, quench and vibrations of the glass with PET-MAD, on its energy's gradient, 6 runs (108 atoms): 2,943 to 4,393 s each on 4 vCPUs (AMD EPYC).", "r²SCAN relaxation of the glass in our DFT code, 6 runs (108 atoms): 282 to 635 s each on 16 vCPUs (AMD EPYC, Intel Xeon).", "levels of the glass in our DFT code, once with HSE06 and twice with dielectric-dependent PBE0, 6 runs (108 atoms): 294 to 841 s each on 16 vCPUs (AMD EPYC, Intel Xeon)."]}